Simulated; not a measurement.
{"formula": "C14H9BrN4O", "space_group": "C2/m", "property": "orbital make-up of the electronic states", "method": {"name": "r²SCAN+rVV10, with Löwdin's projections of the states", "program": "our DFT code", "known_error": "In our tests on 61 crystals, our DFT code and VASP agreed within 0.05 eV on a centre and 1 point on a share nine times in ten, but another choice of orbitals often changes a share by 10 to 60% of itself, and typically moves a centre by 0.1 eV, or by 0.3 for an early metal's d and 0.7 for a metal's p."}, "notes": ["Our DFT code projects the states on free atoms' orbitals, made orthogonal by Löwdin's method, and our own script averages over energy, so counts and shares are approximate.", "A shell's centre is the mean energy of the middle 80% of its filled states, over all its element's atoms, and its marks are the means around their 10% and 90% points. Its count includes its share of the bonds, so a formally empty shell has one too.", "What a shell has below the lowest energy that is counted, as in the 2s bands of N, O and F, is left out, so its count can be short.", "Energies are from the valence-band top, and states are counted down to −12 eV. A shell may have gaps between its marks, so its centre is a mean and needn't be a level. Weight in a distant band can pull a mark far out, and the centre too.", "The shares of the highest filled and the lowest empty state are means over any states that are degenerate with them. Those within 0.3 eV can differ, since a flatter band nearby can outweigh that state.", "The rest of the states lies in shells that aren't named, such as most elements' outer s, or in no orbital, as between the atoms.", "These states are calculated without spin–orbit coupling, which would split Br 4p.", "The remaining notes are on the crystal's structure and ground state.", "In a crystal of molecules, the gap in r²SCAN+rVV10 was typically 35 to 45% narrower than by G₀W₀ in our tests."], "structure": {"cell": {"a": 15.066, "b": 6.282, "c": 13.146, "beta": 89.42}, "sites": [["C", "4i", 0.0006, 0, 0.1763], ["C", "4i", 0.0123, 0, 0.7184], ["C", "4i", 0.0722, 0, 0.8872], ["C", "4i", 0.0979, 0, 0.6781], ["C", "4i", 0.1591, 0, 0.8473], ["C", "4i", 0.1711, 0, 0.7418], ["C", "4i", 0.2338, 0, 0.9176], ["C", "4i", 0.2415, 0, 0.3259], ["C", "4i", 0.3037, 0, 0.1703], ["C", "4i", 0.3253, 0, 0.3681], ["C", "4i", 0.3287, 0, 0.9002], ["C", "4i", 0.364, 0, 0.9968], ["C", "4i", 0.3897, 0, 0.8142], ["C", "4i", 0.3982, 0, 0.3021], ["H", "4i", 0.0443, 0, 0.3316], ["H", "4i", 0.0677, 0, 0.1453], ["H", "4i", 0.0637, 0, 0.9691], ["H", "4i", 0.1084, 0, 0.5963], ["H", "4i", 0.1825, 0, 0.3739], ["H", "4i", 0.2377, 0, 0.7103], ["H", "4i", 0.4315, 0, 0.0227], ["H", "4i", 0.4599, 0, 0.8381], ["H", "4i", 0.4659, 0, 0.3297], ["O", "4i", 0.3727, 0, 0.7236], ["N", "4i", 0.2161, 0, 0.0169], ["N", "4i", 0.2297, 0, 0.2253], ["N", "4i", 0.2958, 0, 0.0635], ["N", "4i", 0.3871, 0, 0.2023], ["Br", "4i", 0.3418, 0, 0.5096]], "relaxed_in": "r²SCAN+rVV10", "starting_structure": "a measured one from the Crystallography Open Database"}, "values": {"filled_shells": {"C 2p": {"electrons_per_atom": 2.7, "centre_eV": -4.91, "lower_mark_eV": -9.5, "upper_mark_eV": -0.9}, "H 1s": {"electrons_per_atom": 0.7, "centre_eV": -5.84, "lower_mark_eV": -9.8, "upper_mark_eV": -2.4}, "O 2p": {"electrons_per_atom": 4.6, "centre_eV": -3.35, "lower_mark_eV": -6.8, "upper_mark_eV": -0.2}, "N 2p": {"electrons_per_atom": 3.3, "centre_eV": -4.22, "lower_mark_eV": -9.5, "upper_mark_eV": -0.7}, "Br 4p": {"electrons_per_atom": 5.0, "centre_eV": -2.41, "lower_mark_eV": -5.7, "upper_mark_eV": -0.9}}, "shares_within_0.3_eV_of_the_valence_band_top_percent": {"C 2p": 45, "O 2p": 23, "N 2p": 21, "Br 4p": 4, "H 1s": 3, "the rest": 3}, "shares_within_0.3_eV_of_the_conduction_band_bottom_percent": {"C 2p": 68, "N 2p": 17, "O 2p": 10, "Br 4p": 1, "the rest": 4}, "shares_of_the_highest_filled_state_percent": {"C 2p": 67, "N 2p": 21, "Br 4p": 10, "O 2p": 2, "the rest": 1}, "shares_of_the_lowest_empty_state_percent": {"C 2p": 66, "N 2p": 25, "O 2p": 3, "Br 4p": 1, "the rest": 4}}, "ground_state": {"method": "r²SCAN+rVV10", "program": "our DFT code", "energy_above_hull_meV_per_atom": 325, "magnetic_order": "none"}, "run_times": {"this_property": ["Our DFT code, r²SCAN+rVV10 single point with density of states (58 atoms, 75 k-points, 500-point k-mesh for the density of states): 2.5 min on 16 vCPUs (AMD EPYC)."]}}